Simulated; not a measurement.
{"material": "amorphous SiO₂/largely crystalline HfO₂ with an oxide layer of 50% B and 50% V", "family": "dipole layers between amorphous silica and largely crystalline hafnia", "design": {"dopant": "B", "codopant": "V", "share": 50}, "added_cations_1e14_per_cm2": {"B": 3.63, "V": 3.63}, "method": "Learned potentials made this structure. NEP89 quenched the two films, and PET-MAD relaxed them, and then, with every mass set to 25 u, melted the middle of the stack at 5000 K, held it at 3200 K for 4.5 ps, cooled it to 1400 K in 9 ps and then to 100 K, and relaxed it. r²SCAN at 500 eV (PAW, Γ point, dipole correction) then relaxed it for up to 12 steps, towards 0.12 eV/Å. Atoms tagged 0 stayed where the potentials put them, and those tagged 2 moved as one body. The undoped stacks' and crystalline oxides' values were calculated beforehand in the DFT code, with the same PAW files. A threshold shift is the vacuum step of a blank, which is the same stack with a layer of HfO₂, less this stack's.", "check_against_measurements": "This method missed its check: for six elements, differences between mean shifts were 0.32 V off, where 0.25 was allowed and predicting no change gives 0.44. That supports a large change's direction, and not its size. The other quantities are unchecked. No measured shift was compared for B. No measured shift was compared for V.", "limits": "There is no silicon channel, gate metal or fixed charge, and the layer was put at the interface by hand. The potentials have no explicit long-range electrostatics. PET-MAD's energies favour large dipoles more than r²SCAN's do, so it probably exaggerates differences between layers. The slab's free faces can set its gap. The melt's height is fixed by an assumed volume for each oxide, which the added thickness mostly repeats.", "note": "This is one small glass. Its step scatters from glass to glass by 0.6 to 1.2 V, depending on the layer, so only the mean of many is a prediction. A state's shares are as the DFT code divides it among the atoms, and another division would give other shares.", "zero_of_the_shifts": "The blank only adds HfO₂ to HfO₂, which should shift nothing, yet its vacuum step lies 0.26 ± 0.05 V from that of the stack with no layer, for an unknown cause. So the zero of these shifts is unsure by about that much, and those from the blank were mostly more negative than the measured ones. This layer's mean shift is negative from the blank and positive from the stack with no layer, so the calculation doesn't show which way it moves a threshold.", "threshold_shift_of_all_cells_V": {"mean": -0.164, "standard_error": 0.074, "cells": 119, "mean_from_the_stack_with_no_layer": 0.111}, "r2SCAN": {"vacuum_step_hafnia_less_silica_eV": 0.717, "slab_gap_eV": 0.891, "highest_filled_state_shares": {"Si": 0.0, "O": 0.94, "Hf": 0.05, "V": 0.0, "B": 0.0}, "lowest_empty_state_shares": {"Si": 0.02, "O": 0.27, "Hf": 0.0, "V": 0.7, "B": 0.01}, "threshold_shift_V": -1.984, "largest_force_left_eV_per_angstrom": 0.073, "dopants": {"B": {"effective_coordination_number": 3.15, "oxygen_bond_angstrom": 1.387, "share_of_its_oxygens_on_Si": 0.23, "share_of_its_oxygens_on_Hf": 0.54}, "V": {"effective_coordination_number": 3.83, "oxygen_bond_angstrom": 1.705, "share_of_its_oxygens_on_Si": 0.25, "share_of_its_oxygens_on_Hf": 0.5}}, "Si_O_Si_bridges": 42, "oxygens_on_one_Si": 11, "O_O_bonds": 0}, "structure_from_the_learned_potentials": {"cell_angstrom": [10.5, 10.5, 29.0], "elements": "Si O Si O O O O O O Si O O Si O O O Si O O O Si O O O Si O O O O O Si O Si Si Si Si Si Si O O O O O Si Si O O O Si O O Si O Si Si O O Si O Si O O O O Si O O O O O Si O O O O Hf O O O O Hf O O Hf O Hf Hf O O O O O Hf O Hf O Hf O Hf Hf Hf O Hf O Hf O Hf O Hf O O Hf O O Hf O Hf O O O O O O Hf Hf Hf Hf O O O O Hf O O O O O O O O O Hf O O O O O O O V O O O O O B O O B B O B V V O V O O", "tags": "110101100111101110000000111110101111000111001001001010011001101110010001122221121222121211112112111212122211222112112211121112211222222211112212111111111111111111111111", "positions_angstrom": [[10.139, 2.704, 13.273], [8.757, 1.944, 13.369], [9.562, 9.841, 6.307], [2.926, 6.5, 18.089], [8.583, 8.67, 5.699], [0.46, 2.121, 11.99], [3.014, 1.923, 11.394], [3.155, 3.699, 7.862], [9.185, 4.072, 5.602], [4.562, 6.856, 10.306], [2.424, 10.301, 10.028], [10.468, 6.23, 10.719], [7.245, 8.206, 9.569], [2.905, 9.26, 7.595], [3.732, 8.103, 9.712], [6.322, 3.024, 10.264], [2.49, 8.948, 9.144], [1.441, 1.63, 7.298], [7.373, 2.01, 5.782], [2.531, 6.176, 7.312], [7.741, 3.559, 6.233], [5.068, 5.57, 7.592], [2.299, 7.861, 5.372], [6.284, 1.317, 8.053], [3.019, 0.292, 11.462], [1.311, 2.932, 9.599], [8.815, 8.05, 10.013], [4.436, 6.796, 11.9], [6.724, 0.606, 12.605], [8.574, 0.166, 7.324], [6.094, 9.9, 11.744], [7.752, 3.458, 7.889], [0.892, 9.266, 13.076], [6.74, 2.645, 8.863], [6.171, 4.587, 14.153], [7.159, 1.812, 13.597], [7.122, 0.737, 6.797], [2.515, 6.272, 5.695], [0.587, 4.054, 7.318], [3.774, 1.934, 16.23], [6.348, 3.172, 13.329], [3.752, 5.562, 9.714], [2.121, 0.061, 5.394], [1.067, 1.28, 5.729], [5.632, 7.152, 12.95], [4.037, 5.784, 5.218], [10.129, 0.573, 5.395], [1.037, 8.187, 9.302], [3.575, 5.255, 8.147], [0.416, 9.106, 6.819], [6.582, 5.871, 13.177], [7.108, 8.424, 6.398], [9.724, 4.234, 12.682], [5.492, 5.781, 6.032], [1.964, 9.177, 6.269], [6.712, 9.625, 10.227], [1.834, 8.275, 13.965], [1.657, 3.068, 8.034], [7.347, 8.009, 7.958], [1.679, 2.784, 11.159], [6.156, 7.052, 9.985], [6.373, 9.893, 6.239], [0.273, 8.642, 11.719], [1.778, 4.332, 11.763], [10.372, 7.854, 10.387], [0.985, 2.749, 5.02], [1.237, 5.369, 5.146], [4.396, 9.772, 14.996], [6.233, 7.219, 5.766], [6.572, 4.59, 5.706], [0.334, 4.105, 5.717], [6.432, 8.488, 12.479], [0.238, 2.539, 17.826], [2.335, 8.176, 22.16], [0.572, 3.242, 23.975], [4.084, 7.062, 22.446], [5.829, 5.655, 21.96], [0.579, 1.83, 20.13], [4.099, 1.57, 20.312], [7.588, 0.435, 23.912], [5.77, 0.354, 19.789], [4.08, 3.246, 23.973], [0.578, 0.433, 23.917], [4.077, 1.811, 22.448], [1.277, 4.041, 19.392], [0.584, 7.059, 22.453], [9.303, 5.768, 19.773], [7.575, 3.245, 23.971], [7.936, 8.476, 16.14], [6.383, 3.867, 19.195], [0.59, 9.592, 20.561], [5.157, 4.298, 17.117], [9.326, 4.395, 23.548], [10.053, 9.573, 13.947], [5.669, 5.516, 19.92], [2.322, 0.399, 21.963], [9.147, 1.899, 19.187], [4.248, 7.819, 16.436], [7.206, 4.152, 17.339], [2.326, 4.394, 23.548], [2.442, 0.212, 19.87], [5.827, 2.926, 22.153], [1.549, 2.442, 16.318], [4.076, 5.686, 23.914], [0.574, 1.808, 22.446], [4.09, 8.494, 23.975], [7.511, 7.75, 17.994], [3.827, 10.134, 17.662], [5.829, 4.396, 23.542], [7.583, 8.495, 23.972], [5.834, 8.179, 22.151], [4.144, 8.145, 18.533], [9.334, 7.834, 18.902], [9.327, 5.655, 21.967], [2.346, 5.609, 19.806], [8.08, 2.26, 17.256], [9.337, 9.647, 23.544], [9.337, 8.177, 22.159], [4.066, 6.905, 20.326], [7.22, 4.536, 15.387], [6.266, 9.147, 18.753], [0.588, 8.492, 23.98], [3.956, 4.336, 19.804], [4.305, 2.902, 18.361], [3.712, 5.567, 16.249], [7.579, 1.811, 22.442], [5.836, 9.644, 23.543], [7.517, 6.599, 20.3], [4.032, 9.531, 20.085], [5.831, 0.402, 21.96], [7.575, 5.687, 23.92], [7.583, 7.062, 22.447], [4.08, 0.435, 23.916], [2.325, 2.923, 22.163], [9.332, 0.402, 21.956], [2.32, 5.65, 21.965], [5.638, 1.495, 18.215], [1.789, 9.166, 18.526], [8.25, 5.795, 17.835], [5.73, 6.72, 18.262], [0.578, 5.684, 23.925], [2.335, 9.644, 23.548], [7.54, 1.352, 20.254], [9.326, 2.929, 22.154], [2.567, 4.047, 16.838], [0.629, 6.378, 13.392], [0.602, 6.618, 20.284], [2.369, 1.946, 18.536], [7.045, 1.475, 15.209], [9.367, 9.368, 15.607], [2.19, 6.215, 15.124], [9.004, 3.856, 19.444], [4.879, 7.561, 14.289], [1.805, 0.398, 15.926], [1.972, 10.392, 12.64], [8.03, 1.42, 16.159], [9.078, 0.546, 16.059], [0.505, 2.802, 14.619], [1.15, 2.693, 19.029], [1.62, 6.969, 14.24], [9.714, 10.465, 18.575], [4.509, 8.421, 15.248], [3.485, 0.267, 16.159], [0.402, 5.319, 12.116], [4.652, 4.858, 14.607], [0.11, 9.116, 19.058], [0.027, 8.755, 16.491], [4.496, 10.198, 11.67]]}, "structure_after_r2SCAN": {"cell_angstrom": [10.5, 10.5, 29.0], "elements": "Si O Si O O O O O O Si O O Si O O O Si O O O Si O O O Si O O O O O Si O Si Si Si Si Si Si O O O O O Si Si O O O Si O O Si O Si Si O O Si O Si O O O O Si O O O O O Si O O O O Hf O O O O Hf O O Hf O Hf Hf O O O O O Hf O Hf O Hf O Hf Hf Hf O Hf O Hf O Hf O Hf O O Hf O O Hf O Hf O O O O O O Hf Hf Hf Hf O O O O Hf O O O O O O O O O Hf O O O O O O O V O O O O O B O O B B O B V V O V O O", "tags": "110101100111101110000000111110101111000111001001001010011001101110010001122221121222121211112112111212122211222112112211121112211222222211112212111111111111111111111111", "positions_angstrom": [[10.238, 2.585, 13.281], [8.854, 1.83, 13.376], [9.562, 9.841, 6.307], [2.977, 6.43, 18.1], [8.583, 8.67, 5.699], [0.542, 1.998, 11.981], [3.091, 1.814, 11.381], [3.155, 3.699, 7.862], [9.185, 4.072, 5.602], [4.658, 6.786, 10.296], [2.497, 10.188, 10.062], [10.552, 6.114, 10.704], [7.331, 8.132, 9.582], [2.905, 9.26, 7.595], [3.856, 8.034, 9.645], [6.267, 3.063, 10.237], [2.569, 8.864, 9.148], [1.441, 1.63, 7.298], [7.373, 2.01, 5.782], [2.531, 6.176, 7.312], [7.741, 3.559, 6.233], [5.068, 5.57, 7.592], [2.299, 7.861, 5.372], [6.284, 1.317, 8.053], [3.103, 0.182, 11.491], [1.356, 2.877, 9.603], [8.919, 7.959, 9.967], [4.544, 6.705, 11.885], [6.808, 0.508, 12.631], [8.574, 0.166, 7.324], [6.184, 9.793, 11.787], [7.752, 3.458, 7.889], [0.986, 9.133, 13.098], [6.724, 2.656, 8.86], [6.292, 4.475, 14.218], [7.259, 1.701, 13.64], [7.122, 0.737, 6.797], [2.515, 6.272, 5.695], [0.587, 4.054, 7.318], [3.849, 1.85, 16.219], [6.462, 3.068, 13.366], [3.785, 5.522, 9.714], [2.121, 0.061, 5.394], [1.067, 1.28, 5.729], [5.719, 7.034, 12.976], [4.037, 5.784, 5.218], [10.129, 0.573, 5.395], [1.132, 8.074, 9.291], [3.575, 5.255, 8.147], [0.416, 9.106, 6.819], [6.682, 5.766, 13.225], [7.108, 8.424, 6.398], [9.82, 4.115, 12.662], [5.492, 5.781, 6.032], [1.964, 9.177, 6.269], [6.814, 9.536, 10.267], [1.947, 8.132, 13.95], [1.657, 3.068, 8.034], [7.347, 8.009, 7.958], [1.755, 2.676, 11.159], [6.255, 6.955, 9.97], [6.373, 9.893, 6.239], [0.389, 8.518, 11.716], [1.87, 4.218, 11.77], [10.468, 7.74, 10.386], [0.985, 2.749, 5.02], [1.237, 5.369, 5.146], [4.471, 9.67, 14.968], [6.233, 7.219, 5.766], [6.572, 4.59, 5.706], [0.334, 4.105, 5.717], [6.525, 8.37, 12.493], [0.3, 2.46, 17.824], [2.368, 8.115, 22.176], [0.605, 3.182, 23.991], [4.117, 7.001, 22.463], [5.862, 5.595, 21.977], [0.628, 1.761, 20.136], [4.138, 1.517, 20.32], [7.621, 0.375, 23.928], [5.822, 0.297, 19.812], [4.113, 3.186, 23.99], [0.611, 0.373, 23.934], [4.11, 1.75, 22.465], [1.337, 3.958, 19.399], [0.617, 6.998, 22.47], [9.343, 5.709, 19.782], [7.609, 3.184, 23.987], [8.038, 8.419, 16.178], [6.436, 3.804, 19.251], [0.633, 9.518, 20.575], [5.27, 4.215, 17.169], [9.359, 4.334, 23.564], [10.151, 9.421, 13.965], [5.702, 5.46, 19.946], [2.355, 0.338, 21.979], [9.205, 1.815, 19.224], [4.332, 7.732, 16.436], [7.322, 4.047, 17.433], [2.359, 4.333, 23.564], [2.471, 0.153, 19.906], [5.861, 2.866, 22.169], [1.631, 2.349, 16.349], [4.109, 5.625, 23.931], [0.607, 1.748, 22.462], [4.123, 8.434, 23.991], [7.55, 7.689, 18.051], [3.917, 10.04, 17.605], [5.862, 4.335, 23.558], [7.616, 8.434, 23.989], [5.867, 8.118, 22.168], [4.182, 8.083, 18.537], [9.38, 7.776, 18.932], [9.36, 5.594, 21.984], [2.381, 5.535, 19.825], [8.147, 2.116, 17.294], [9.37, 9.586, 23.56], [9.37, 8.116, 22.176], [4.1, 6.85, 20.334], [7.342, 4.387, 15.445], [6.332, 9.101, 18.779], [0.622, 8.431, 23.997], [4.002, 4.286, 19.82], [4.354, 2.83, 18.406], [3.836, 5.462, 16.328], [7.612, 1.75, 22.458], [5.87, 9.583, 23.56], [7.554, 6.555, 20.294], [4.068, 9.486, 20.067], [5.864, 0.341, 21.977], [7.608, 5.627, 23.936], [7.617, 7.001, 22.464], [4.113, 0.375, 23.933], [2.358, 2.862, 22.179], [9.365, 0.341, 21.973], [2.353, 5.59, 21.981], [5.678, 1.422, 18.231], [1.855, 9.138, 18.533], [8.292, 5.749, 17.854], [5.765, 6.66, 18.273], [0.611, 5.623, 23.941], [2.368, 9.584, 23.565], [7.584, 1.298, 20.269], [9.359, 2.868, 22.171], [2.67, 3.948, 16.883], [0.762, 6.228, 13.396], [0.643, 6.557, 20.284], [2.414, 1.859, 18.535], [7.15, 1.333, 15.233], [9.472, 9.265, 15.649], [2.319, 6.076, 15.137], [9.034, 3.792, 19.356], [4.923, 7.456, 14.275], [1.873, 0.323, 15.903], [2.061, 10.274, 12.665], [8.137, 1.299, 16.189], [9.214, 0.46, 16.046], [0.614, 2.716, 14.606], [1.199, 2.618, 19.029], [1.76, 6.828, 14.256], [9.766, 10.387, 18.577], [4.577, 8.324, 15.245], [3.564, 0.187, 16.122], [0.494, 5.206, 12.116], [4.779, 4.76, 14.662], [0.171, 9.043, 19.062], [0.129, 8.652, 16.544], [4.585, 10.088, 11.681]]}, "run_times": ["melt and quench of 2 cells with the learned potential PET-MAD, 64 runs (168 atoms): 3,073 to 8,856 s each on 4 vCPUs (AMD EPYC, Intel Xeon).", "r²SCAN relaxation, 128 runs (168 atoms): 133 to 904 s each on 16 vCPUs (AMD EPYC, Intel Xeon).", "HSE06 single point, 4 runs (168 atoms): 426 to 1,150 s each on 16 vCPUs (AMD EPYC, Intel Xeon)."]}